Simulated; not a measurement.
{"series": "Reduction of Sb(V) with n × fluoride, at a net charge of −2, to Sb(III), with a proton for each electron", "what_changes": "the number of ligands, n", "about": "These values are gathered from the members' own records, and the series may have further members that aren't given here. A pair of members is compared in the methods that have both. The methods disagree on it if two put it in opposite orders, each by more than any stated margin, and it's otherwise too close to tell if one is within that margin. Signs are counted likewise. A percentage is null where the mean size is within the margin. Agreement between methods doesn't show that they're right.", "quantities": [{"quantity": "standard potential against the hydrogen electrode, in V, with no outer waters", "methods_and_checks": ["Single points in def2-TZVPD and SMD water, with any CCSD(T) in a local approximation (DLPNO) and near its basis limit, on B3LYP-D4's structures and vibrations of the lowest forms that a learned potential proposed, at 25 °C. Each species' form was chosen by ωB97M-V, allowing for outer waters, and so needn't be its lowest without them, or in another method. Against 76 potentials that were measured, or follow from measured constants, ωB97M-V's values with no outer waters were 0.47 V off on average (83% of their mean size), with a mean error of +0.43. The other methods' average misses were: PBE0-D3(BJ) 0.36, r²SCAN-D4 0.27, LC-ωPBE-D3(BJ) 0.44, CCSD(T) 0.29 (on 12). Between like-charged cases that differ only in the ion or the ligand, the 104 changes were off by 29% of their measured mean size, and 99% of the 83 of 0.2 V or more had the right sign. Within one oxidation state, the 46 changes were off by 18% of their measured mean size, and 100% of the 35 of 0.2 V or more had the right sign. The check of ωB97M-V, whose marks were 0.3 V, 50% and 85%, was missed."], "members": [{"member": "n = 1", "note": "[SbOF(OH)₄]²⁻ + 2 H⁺ + 2 e⁻ ⇌ [SbF(OH)₄]²⁻ + H₂O.", "ωB97M-V": 0.34, "PBE0-D3(BJ)": 0.37, "r²SCAN-D4": 0.24, "LC-ωPBE-D3(BJ)": 0.25, "CCSD(T)": 0.23}, {"member": "n = 2", "note": "[SbOF₂(OH)₃]²⁻ + 2 H⁺ + 2 e⁻ ⇌ [SbF₂(OH)₃]²⁻ + H₂O. Its record lists a doubt.", "ωB97M-V": 0.43, "PBE0-D3(BJ)": 0.46, "r²SCAN-D4": 0.32, "LC-ωPBE-D3(BJ)": 0.36, "CCSD(T)": 0.32}, {"member": "n = 3", "note": "[SbOF₃(OH)₂]²⁻ + 2 H⁺ + 2 e⁻ ⇌ [SbF₃(OH)₂]²⁻ + H₂O. Its record lists a doubt.", "ωB97M-V": 0.51, "PBE0-D3(BJ)": 0.54, "r²SCAN-D4": 0.39, "LC-ωPBE-D3(BJ)": 0.44, "CCSD(T)": 0.39}, {"member": "n = 4", "note": "[SbOF₄(OH)]²⁻ + 2 H⁺ + 2 e⁻ ⇌ [SbF₄(OH)]²⁻ + H₂O.", "ωB97M-V": 0.59, "PBE0-D3(BJ)": 0.62, "r²SCAN-D4": 0.46, "LC-ωPBE-D3(BJ)": 0.52, "CCSD(T)": 0.46}], "agreement": {"margin": 0.05, "all methods": {"on_each_member's_sign": {"agree": 4, "disagree": 0}, "on_each_pair's_order": {"agree": 6, "disagree": 0}}, "PBE0-D3(BJ) against ωB97M-V": {"on_each_member's_sign": {"agree": 4, "disagree": 0}, "on_each_pair's_order": {"agree": 6, "disagree": 0}, "mean_difference": 0.03, "mean_absolute_difference_as_percent_of_the_mean_size": 6.4, "mean_absolute_difference_in_changes_between_members_as_percent_of_their_mean_size": 0.0}, "r²SCAN-D4 against ωB97M-V": {"on_each_member's_sign": {"agree": 4, "disagree": 0}, "on_each_pair's_order": {"agree": 6, "disagree": 0}, "mean_difference": -0.115, "mean_absolute_difference_as_percent_of_the_mean_size": 24.6, "mean_absolute_difference_in_changes_between_members_as_percent_of_their_mean_size": 12.0}, "LC-ωPBE-D3(BJ) against ωB97M-V": {"on_each_member's_sign": {"agree": 4, "disagree": 0}, "on_each_pair's_order": {"agree": 6, "disagree": 0}, "mean_difference": -0.075, "mean_absolute_difference_as_percent_of_the_mean_size": 16.0, "mean_absolute_difference_in_changes_between_members_as_percent_of_their_mean_size": 7.2}, "CCSD(T) against ωB97M-V": {"on_each_member's_sign": {"agree": 4, "disagree": 0}, "on_each_pair's_order": {"agree": 6, "disagree": 0}, "mean_difference": -0.117, "mean_absolute_difference_as_percent_of_the_mean_size": 25.1, "mean_absolute_difference_in_changes_between_members_as_percent_of_their_mean_size": 8.4}}}, {"quantity": "standard potential against the hydrogen electrode, in V, with 12 outer waters", "methods_and_checks": ["Single points in def2-TZVPD and SMD water, with any CCSD(T) in a local approximation (DLPNO) and near its basis limit, on B3LYP-D4's structures and vibrations of the lowest forms that a learned potential proposed, at 25 °C. Any CCSD(T) has ωB97M-V's outer waters. All methods share their arrangements, which scatter by about 6 kJ/mol a solute, so small differences between members may be chance. Against 76 potentials that were measured, or follow from measured constants, ωB97M-V's values with 12 outer waters were 0.20 V off on average (34% of their mean size), with a mean error of +0.12. The other methods' average misses were: PBE0-D3(BJ) 0.19, r²SCAN-D4 0.31, CCSD(T) 0.08 (on 12). Between like-charged cases that differ only in the ion or the ligand, the 104 changes were off by 35% of their measured mean size, and 96% of the 83 of 0.2 V or more had the right sign. Within one oxidation state, the 46 changes were off by 14% of their measured mean size, and 100% of the 35 of 0.2 V or more had the right sign. The check of ωB97M-V, whose marks were 0.3 V, 50% and 85%, was passed."], "members": [{"member": "n = 2", "note": "[SbOF₂(OH)₃]²⁻ + 2 H⁺ + 2 e⁻ ⇌ [SbF₂(OH)₃]²⁻ + H₂O. Its record lists a doubt.", "ωB97M-V": 0.5, "PBE0-D3(BJ)": 0.54, "r²SCAN-D4": 0.41, "CCSD(T)": 0.39}, {"member": "n = 3", "note": "[SbOF₃(OH)₂]²⁻ + 2 H⁺ + 2 e⁻ ⇌ [SbF₃(OH)₂]²⁻ + H₂O. Its record lists a doubt.", "ωB97M-V": 0.58, "PBE0-D3(BJ)": 0.6, "r²SCAN-D4": 0.46, "CCSD(T)": 0.46}, {"member": "n = 4", "note": "[SbOF₄(OH)]²⁻ + 2 H⁺ + 2 e⁻ ⇌ [SbF₄(OH)]²⁻ + H₂O.", "ωB97M-V": 0.63, "PBE0-D3(BJ)": 0.67, "r²SCAN-D4": 0.52, "CCSD(T)": 0.5}], "agreement": {"margin": 0.05, "all methods": {"on_each_member's_sign": {"agree": 3, "disagree": 0}, "on_each_pair's_order": {"agree": 1, "disagree": 0, "too_close_to_tell": 2}}, "PBE0-D3(BJ) against ωB97M-V": {"on_each_member's_sign": {"agree": 3, "disagree": 0}, "on_each_pair's_order": {"agree": 2, "disagree": 0, "too_close_to_tell": 1}, "mean_difference": 0.0333, "mean_absolute_difference_as_percent_of_the_mean_size": 5.8, "mean_absolute_difference_in_changes_between_members_as_percent_of_their_mean_size": 15.4}, "r²SCAN-D4 against ωB97M-V": {"on_each_member's_sign": {"agree": 3, "disagree": 0}, "on_each_pair's_order": {"agree": 1, "disagree": 0, "too_close_to_tell": 2}, "mean_difference": -0.107, "mean_absolute_difference_as_percent_of_the_mean_size": 18.7, "mean_absolute_difference_in_changes_between_members_as_percent_of_their_mean_size": 23.1}, "CCSD(T) against ωB97M-V": {"on_each_member's_sign": {"agree": 3, "disagree": 0}, "on_each_pair's_order": {"agree": 2, "disagree": 0, "too_close_to_tell": 1}, "mean_difference": -0.12, "mean_absolute_difference_as_percent_of_the_mean_size": 21.1, "mean_absolute_difference_in_changes_between_members_as_percent_of_their_mean_size": 15.4}}}]}